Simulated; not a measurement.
{"formula": "SrAs2O6", "space_group": "P-31m", "property": "point defect", "of": {"defect": "Nd on Sr's site"}, "method": {"name": "r²SCAN supercell at one k-point, searched from several starting structures in PBEsol, corrected for its size, and set against HSE06's band edges, with the 4f electrons of Nd held in the core, as many as Nd³⁺ has", "program": "VASP 6.6.1, with our DFT code for the band edges and the permittivity, and pydefect 0.10.1 for the correction", "known_error": "This sort of defect wasn't checked systematically, but donors' levels deeper than 0.1 eV were 0.4 eV from measured ones on average, and anion vacancies' 0.6 eV; any level at which the 4f shell of Nd gains or loses an electron is missing, and so is any charge that needs one; formation energies were 0.5 eV off for Schottky and Frenkel pairs, nearly all in halides, and a like calculation of neutral oxygen vacancies was 0.8 eV off."}, "notes": ["Charges from +1 to −1 were calculated, in a supercell of 72 atoms whose images lie 9.7 Å apart. There, at one mean-value k-point, away from Γ, VASP relaxed ten defect structures with PBEsol, and then, with r²SCAN, the best at each charge that the defect held. A relaxation stops, often at its first step in the second functional, once it is predicted to gain under 4 meV more in the first or 8 meV in the second, and that gain is counted. One that runs out of steps may have up to 50 meV left. The size correction (after Kumagai and Oba) uses a static permittivity of 6.9 to 11.0 by axis.", "The remaining notes are on the crystal's structure and ground state.", "The gap in r²SCAN is typically 20 to 30% too narrow, by our tests."], "caution": "Some of these results are doubtful; see the notes after them.", "structure": {"cell": {"a": 4.871, "c": 5.461}, "sites": [["Sr", "1a", 0, 0, 0], ["As", "2d", "1/3", "2/3", 0.5], ["O", "6k", 0.3829, 0, 0.31]], "relaxed_in": "r²SCAN", "starting_structure": "a calculated one from the Materials Project"}, "values": {"host_band_gap_eV": 5.59, "stable_charges": null, "transition_levels": [{"charges": "+1/0", "above_valence_band_eV": null, "below_conduction_band_eV": null}, {"charges": "0/-1", "above_valence_band_eV": null, "below_conduction_band_eV": null}], "formation_energy_with_fermi_level_at_valence_band_top_eV": {"+1": -2.82, "0": null, "-1": 7.4}, "formation_energy_with_fermi_level_in_mid_gap_eV": -0.02, "growth_for_these_energies": {"favours_the_defect": "most", "chemical_potentials_from_elements_at_0_K_eV": {"Nd": -9.52, "Sr": -7.76}, "in_equilibrium_with": ["solid AsO₂ from the Materials Project", "solid NdAsO₄ from the Materials Project"]}, "unpaired_electrons_outside_4f_shells": {"+1": 0, "0": 1, "-1": 0}}, "ground_state": {"method": "r²SCAN", "program": "our DFT code", "energy_above_hull_meV_per_atom": 0, "magnetic_order": "none"}, "notes_on_the_results": {"notes": ["Aligned by the mean electrostatic potential, HSE06's valence-band top lies 0.84 eV below r²SCAN's, and its conduction-band bottom 0.38 eV above r²SCAN's, whose gap is 4.37 eV with the supercell's settings. Unless it is said below, a deep level stays put while those edges move, so its depth changes by that edge's shift.", "The charges' crossing (+1/−1) lies 5.11 eV above the valence-band top.", "At a charge of +1, it has 6 O at 2.45 Å, where Sr had 6 O at 2.52 Å. At a charge of −1, it has 6 O at 2.19 to 2.58 Å, where Sr had 6 O at 2.52 Å. At a charge of 0 the defect has the localised electron. 31% of its orbital is on one As, with 60% in all on six O nearby. The As's 6 bonds to O, of 1.83 to 1.87 Å, lengthen by between 0.06 and 0.21 Å.", "The following capture's numbers are only for information, and aren't settled, since the energy of one of its two charges isn't. At a charge of 0 the defect can capture a hole from the valence-band top, which frees 4.80 eV. The atoms then move, by 2.0 amu^½ Å in mass-weighted distance, and give 1.59 eV to phonons, so the emission peaks at 3.21 eV. Of that relaxation, 0.32 eV is the correction for the cell's size, mostly for the ions' polarisation beyond it. The motion and its forces are only those within the cell. By the forces that set off that motion, the phonons' mean energy is 68 meV, and so the Huang–Rhys factor is 23. That makes the band 0.77 eV wide at half its height in the cold, and 0.83 eV at 300 K. The two states' parabolas cross 1.6 eV up, which is the classical barrier to capture without light. Any error in HSE06's gap passes into these energies.", "The 4f electrons of Nd are held in the core, so any band edge, level or trapping that they would bring is left out. At a charge of −1 the extra electrons spread widely from each of the search's usual starting structures that settled in PBEsol, whose conduction band lies too low. So three distorted starting structures were relaxed again at a k-point where that band lies 0.61 eV higher. The lowest structure that kept those electrons localised was relaxed in r²SCAN at the usual k-point, and kept them there too.", "At a charge of 0 the electron is loosely trapped. In our tests such ones came out up to 1.1 eV deeper than in HSE06, so that charge's energy and levels aren't settled.", "These numbers aren't settled, and are only for information. The charges that came out stable are +1, 0 and −1. With the Fermi level at the valence-band top, the formation energy came out at 1.98 eV at a charge of 0. A localised carrier's energy is from an orbital of the distorted cell without it, and moves with its band edge from r²SCAN to HSE06. Counted from the valence-band top, the runs put the level (+1/0) at 4.80 eV and the level (0/−1) at 5.42 eV.", "O₂ is taken as no richer than at 1000 K and 1 bar, and all else is at 0 K. With the Fermi level less than 2.82 eV above the valence-band top its energy is below zero, so it would form until it had pushed the Fermi level back.", "Only the nearest neighbours are listed, so longer bonds may be left out. HSE06 often makes so wide a gap too narrow, by a few tenths of an eV or, in the widest, by over 2 eV, so levels may lie further from one edge or both than is given, and one just inside the true gap may be missed. The edges' error also passes into the formation energies of charged states, and of those with a shallow or localised carrier.", "Another form of this crystal is 1 meV per atom lower, so this one may be unstable to a distortion that this supercell can't hold."]}, "run_times": {"this_property": ["Our DFT code, r²SCAN single point (9 atoms, 96 k-points): 3 s on 4 vCPUs (AMD EPYC 9R45).", "Our DFT code, HSE06 single point with band energies (9 atoms, 4×4×4 k-mesh, bands at 5 k-points): 32 s on 16 vCPUs (Intel Xeon).", "Our DFT code, r²SCAN single point with band energies (9 atoms, 6×6×6 k-mesh, bands at 4 k-points): 6 s on 4 vCPUs (Intel Xeon).", "Our DFT code, r²SCAN DFPT Γ-point phonons, permittivity and Born charges with their ground state (9 atoms, 96 k-points, further k-points of its own for the field's response): 12 s on 16 vCPUs (AMD EPYC).", "pydefect, finite-size charge corrections, 13 runs: 2 to 3 s each on 4 vCPUs (Intel Xeon), summing to 28 s.", "Its runs, timed or not, include those on the perfect crystal, and any on an element, but not those behind its hull of competing phases."]}}